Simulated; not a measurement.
{"material": "amorphous Hf₈₄Si₁₀La₆ oxide", "family": "optical oxide films and glasses", "design": {"base": "Hf", "second": "Si", "second_percent": 10, "third": "La", "third_percent": 6, "fourth": null, "fourth_percent": 0}, "nominal_atomic_percent": {"Hf": 28.28, "La": 2.02, "O": 66.33, "Si": 3.37}, "method": "One cell of this glass, which learned potentials quenched from the melt and DFT then relaxed. One cell's values scatter about the glass's. Springs kept the hot anions from pairing. So fast a quench leaves more disorder than a real glass has, and the composition may really crystallise or unmix. VASP then calculated the cells in r²SCAN+rVV10 at one k-point, without spin. A cell counts as relaxed if no force is over 0.15 eV/Å. A learned potential proposes how the ions follow a strain or a field, and directions in which it slides are pinned. That can leave one cell's modulus a fifth too high. The moduli are Voigt's averages, an upper bound. Neighbours are counted within 1.32 times the cation's usual distance to its three nearest anions, and their means are over the cations. The mean bond length averages each kind of bond's median. The formation energy is from the elements' crystals and molecules, whose runs had their own cutoff and k-meshes, with no correction. The electrons' responses are plain r²SCAN's. The spectrum is of independent electrons on a finer mesh, with the empty bands raised by HSE06's shift. Tauc's line is fitted where α is 30,000 to 200,000 per cm, and no gap is given where it ends well below the cells' lowest transitions. The index is at 633 nm, from ε∞ in a finite field, with that spectrum's dispersion.", "check_against_measurements": {"summary": "Against measurements on dense films and bulk glasses of oxides and oxynitrides, this method's mean error, and its root-mean-square error in a change, were: density 1% low and 5% (45 cases); Young's modulus 18% low and 21% (29 cases); index 1% high and 3% (34 cases); dielectric constant κ 3% low and 37% (76 cases); Tauc gap 13% low and 23% (31 cases, and 1 with no value). Over amorphous materials of all sorts, they were 1% high and 2% for 50 bond lengths, and 1% high and 13% for 53 coordination numbers. No formation energy or thermal conductivity was compared.", "properties": {"density": {"bar": "met", "least_change_taken_as_resolved": "12%"}, "Young's modulus": {"bar": "missed, with an error in a change of 21% (23% among films), against a bar of 11% and 64% for predicting no change", "least_change_taken_as_resolved": "26%"}, "refractive index": {"bar": "missed, with an error in a change of 4.1% among films, against a bar of 3.5% and 19% for predicting no change", "least_change_taken_as_resolved": "7%"}, "dielectric constant κ": {"bar": "missed, with an error in a change of 37% (45% among films), against a bar of 15% and 90% for predicting no change", "least_change_taken_as_resolved": "57%"}, "Tauc gap": {"bar": "missed, with an error in a change of 23%, against a bar of 9% and 39% for predicting no change", "least_change_taken_as_resolved": "26%"}, "mean bond length": {"bar": "missed, with an error in a change of 2.7% among films, against a bar of 2% and 22% for predicting no change", "least_change_taken_as_resolved": "4%"}, "mean coordination number": {"bar": "missed, with an error in a change of 13% (15% among films), against a bar of 10% and 69% for predicting no change", "least_change_taken_as_resolved": "17%"}}}, "atoms_in_the_cell": {"Hf": 28, "La": 2, "O": 65, "Si": 3}, "density_g_per_cm3": 8.732, "youngs_modulus_gpa": 152.633, "mean_coordination": 6.394, "mean_bond_length_angstrom": 2.118, "formation_energy_ev_per_atom": -3.685, "static_dielectric_constant": 18.193, "refractive_index": 2.047, "tauc_gap_ev": 5.672, "bulk_modulus_gpa": 132.96, "shear_modulus_gpa": 58.316, "electronic_dielectric_constant": 4.077, "hse06_gap_between_levels_at_gamma_ev": 5.652, "failures": [], "structure_from_the_learned_potential": {"cubic_cell_side_angstrom": 10.703, "positions_angstrom": {"Hf": [[8.402, 9.942, 8.686], [0.254, 10.57, 3.312], [7.685, 3.678, 5.044], [4.051, 4.154, 0.263], [6.857, 1.803, 7.628], [8.736, 8.887, 1.514], [0.663, 10.428, 9.77], [3.159, 1.203, 1.406], [7.821, 10.313, 5.005], [5.515, 4.966, 7.35], [5.747, 9.11, 2.566], [10.326, 4.439, 3.024], [3.454, 10.667, 4.523], [0.788, 3.465, 10.653], [2.424, 4.657, 8.134], [5.249, 9.143, 7.373], [9.139, 4.419, 8.462], [3.239, 8.956, 10.423], [0.869, 0.309, 6.496], [9.03, 1.839, 0.623], [5.986, 0.711, 10.597], [5.964, 1.762, 3.041], [0.109, 7.587, 8.123], [7.84, 7.077, 6.669], [6.705, 5.537, 2.36], [2.67, 7.24, 5.957], [3.622, 1.585, 8.063], [3.502, 7.049, 2.491]], "La": [[3.475, 4.031, 4.492], [6.316, 7.069, 9.941]], "O": [[3.756, 5.113, 2.047], [5.568, 7.029, 3.122], [8.069, 0.312, 6.986], [9.208, 3.653, 10.33], [1.889, 6.644, 7.767], [5.713, 10.557, 4.17], [9.72, 3.94, 5.077], [5.954, 7.099, 7.537], [3.719, 8.951, 6.048], [9.571, 9.559, 10.362], [1.852, 0.514, 8.315], [4.643, 8.073, 0.923], [1.536, 4.52, 6.228], [5.007, 0.16, 1.749], [8.432, 3.087, 7.211], [2.823, 1.074, 6.111], [4.007, 5.749, 6.26], [2.083, 0.6, 3.0], [7.272, 5.24, 8.545], [4.238, 8.29, 8.907], [2.334, 2.985, 1.217], [1.158, 3.396, 4.035], [0.326, 2.158, 6.416], [2.178, 5.269, 10.291], [6.988, 9.546, 0.802], [0.078, 1.585, 10.196], [5.198, 0.513, 7.115], [3.747, 8.976, 3.268], [0.659, 7.739, 5.826], [10.452, 8.627, 3.145], [7.709, 9.273, 3.232], [2.749, 2.96, 9.469], [10.427, 9.756, 7.827], [7.906, 1.119, 9.593], [2.604, 6.438, 4.141], [4.021, 0.212, 10.071], [1.916, 10.397, 0.625], [4.443, 5.129, 9.087], [8.478, 7.965, 8.449], [0.427, 5.241, 1.293], [10.643, 6.744, 9.966], [9.596, 0.155, 1.857], [6.845, 8.911, 6.14], [6.098, 3.203, 6.365], [7.88, 7.016, 1.437], [7.198, 1.654, 1.411], [0.498, 4.122, 8.702], [6.423, 9.783, 9.013], [2.035, 7.461, 1.022], [7.066, 5.49, 5.708], [4.844, 2.419, 0.941], [5.952, 5.091, 0.622], [3.747, 3.4, 7.158], [5.978, 3.792, 3.58], [1.525, 9.961, 4.923], [9.833, 0.16, 4.908], [4.03, 1.838, 3.594], [5.526, 2.143, 9.089], [10.429, 6.227, 3.856], [8.306, 4.49, 3.076], [7.484, 1.669, 4.458], [10.329, 2.812, 1.78], [1.556, 8.658, 9.335], [9.631, 6.078, 7.309], [8.945, 8.084, 5.248]], "Si": [[1.116, 6.326, 0.284], [10.338, 7.65, 4.532], [0.511, 3.485, 5.557]]}}, "structure_relaxed_by_dft": {"cubic_cell_side_angstrom": 10.677, "positions_angstrom": {"Hf": [[8.383, 9.92, 8.658], [0.265, 10.559, 3.291], [7.67, 3.668, 5.04], [4.06, 4.136, 0.257], [6.83, 1.786, 7.597], [8.727, 8.859, 1.499], [0.657, 10.411, 9.745], [3.168, 1.199, 1.4], [7.806, 10.286, 4.987], [5.499, 4.948, 7.335], [5.745, 9.072, 2.556], [10.3, 4.418, 3.019], [3.457, 10.631, 4.515], [0.792, 3.451, 10.633], [2.419, 4.663, 8.116], [5.231, 9.122, 7.356], [9.116, 4.417, 8.449], [3.219, 8.926, 10.404], [0.857, 0.304, 6.462], [9.003, 1.838, 0.621], [5.975, 0.69, 10.564], [5.955, 1.753, 3.033], [0.102, 7.575, 8.1], [7.802, 7.061, 6.647], [6.669, 5.504, 2.363], [2.654, 7.222, 5.938], [3.599, 1.582, 8.04], [3.492, 7.028, 2.495]], "La": [[3.474, 4.006, 4.492], [6.291, 7.056, 9.921]], "O": [[3.795, 5.095, 2.055], [5.554, 7.014, 3.131], [8.058, 0.313, 6.958], [9.172, 3.66, 10.32], [1.883, 6.638, 7.751], [5.71, 10.528, 4.161], [9.696, 3.935, 5.072], [5.918, 7.09, 7.508], [3.697, 8.935, 6.042], [9.548, 9.526, 10.331], [1.847, 0.501, 8.288], [4.628, 8.044, 0.928], [1.532, 4.526, 6.219], [4.995, 0.142, 1.739], [8.402, 3.091, 7.189], [2.801, 1.079, 6.084], [3.984, 5.741, 6.264], [2.094, 0.587, 2.984], [7.247, 5.243, 8.501], [4.228, 8.27, 8.893], [2.346, 2.984, 1.207], [1.158, 3.369, 4.037], [0.327, 2.164, 6.434], [2.183, 5.263, 10.271], [6.969, 9.498, 0.773], [0.071, 1.589, 10.156], [5.172, 0.521, 7.071], [3.741, 8.942, 3.272], [0.649, 7.737, 5.821], [10.43, 8.611, 3.131], [7.702, 9.271, 3.207], [2.74, 2.958, 9.443], [10.393, 9.737, 7.809], [7.899, 1.116, 9.566], [2.587, 6.405, 4.132], [4.004, 0.215, 10.046], [1.908, 10.37, 0.625], [4.43, 5.116, 9.068], [8.435, 7.943, 8.435], [0.428, 5.224, 1.301], [10.611, 6.721, 9.943], [9.579, 0.151, 1.832], [6.822, 8.892, 6.126], [6.072, 3.196, 6.34], [7.841, 6.998, 1.452], [7.185, 1.616, 1.416], [0.492, 4.121, 8.687], [6.391, 9.8, 8.979], [2.025, 7.445, 1.031], [7.036, 5.482, 5.675], [4.854, 2.407, 0.941], [5.958, 5.061, 0.604], [3.736, 3.392, 7.136], [5.959, 3.776, 3.569], [1.524, 9.921, 4.894], [9.827, 0.174, 4.898], [4.023, 1.825, 3.571], [5.511, 2.137, 9.06], [10.402, 6.21, 3.853], [8.286, 4.476, 3.074], [7.48, 1.667, 4.452], [10.32, 2.793, 1.78], [1.546, 8.631, 9.316], [9.602, 6.066, 7.285], [8.916, 8.083, 5.235]], "Si": [[1.112, 6.308, 0.29], [10.309, 7.64, 4.517], [0.507, 3.481, 5.558]]}}, "run_times": ["melt and quench on the learned potential PET-MAD-S 1.6 (with VASP's single points, to correct its pressure), 6 runs (98 to 101 atoms): 5,110 to 6,016 s each on 4 vCPUs (AMD EPYC).", "r²SCAN+rVV10 relaxation in VASP, 6 runs (98 to 101 atoms): 539 to 3,450 s each on 16 vCPUs (AMD EPYC, Intel Xeon).", "r²SCAN response to a field in VASP, 4 runs (98 to 101 atoms): 2,064 to 3,236 s each on 16 vCPUs (AMD EPYC).", "r²SCAN+rVV10 force constants in VASP, 4 runs (98 to 101 atoms): 621 to 911 s each on 16 vCPUs (AMD EPYC, Intel Xeon).", "r²SCAN+rVV10 elastic constants in VASP, 6 runs (98 to 101 atoms): 1,105 to 1,904 s each on 16 vCPUs (AMD EPYC).", "HSE06 levels in VASP, 4 runs (98 to 101 atoms): 326 to 428 s each on 16 vCPUs (AMD EPYC).", "r²SCAN optical spectrum in VASP, 4 runs (98 to 101 atoms): 695 to 950 s each on 16 vCPUs (AMD EPYC, Intel Xeon)."]}